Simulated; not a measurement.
{"formula": "OsSbSe", "space_group": "P2_1/c", "property": "Seebeck coefficient against doping and temperature", "of": {"carriers": "holes"}, "method": {"name": "Boltzmann equation at a constant relaxation time, on r²SCAN's bands with spin–orbit coupling", "program": "The DFT code and BoltzTraP2 26.3.1", "known_error": "In our only tests with gaps over 1 eV in r²SCAN, on three oxides and TiCoSb, whose gaps reach 2.2 eV, it fell short of all 14 measured coefficients, typically by a third."}, "notes": ["BoltzTraP2 interpolated the bands from 372 k-points that symmetry leaves distinct, and misses further points near the edges by about 2 meV.", "Each mass is that of one parabolic band with as many holes and the same conductivity or Seebeck coefficient. Those are of the holes alone, and count the undoped crystal's own among them.", "The values without an axis are for grains of all orientations side by side. In so low a symmetry the axes are the conductivity's principal ones, which are found anew at each doping and temperature.", "While one sign of carrier conducts, the coefficient depends on how the relaxation time changes with energy, and not on its length. The second set of values has scattering in proportion to the density of states, which in doped crystals missed measurements by more, nearly always falling short, and sometimes had the wrong sign.", "The highest power factor is sought among the dopings of 10¹⁷ to 10²¹ per cm³ that give the coefficient the carriers' own sign, and leave the Fermi level within 0.5 eV of the gap.", "Doping only moves the Fermi level in the static crystal's bands, which is crude at 10²¹ per cm³. Phonon drag and polarons are left out, and whether the crystal can be so doped or so heated isn't calculated.", "The remaining notes are on the crystal's structure and ground state.", "The gap in r²SCAN is typically 20 to 30% too narrow, by our tests.", "With spin–orbit coupling a gap in r²SCAN is usually too narrow, so it needn't be nearer the real one than the gap without."], "caution": "Some of these results are doubtful; see the notes after them.", "values": {"net_doping_per_cm3": [1e+18, 1e+19, 1e+20, 1e+21], "seebeck_coefficient_microvolt_per_K": {"300 K": [628, 432, 252, 100], "600 K": [734, 536, 340, 153], "900 K": [464, 570, 379, 183]}, "seebeck_coefficient_with_scattering_by_density_of_states_microvolt_per_K": {"300 K": [472, 279, 118, 52], "600 K": [628, 431, 242, 94], "900 K": [488, 500, 309, 132]}, "seebeck_coefficient_by_axis_microvolt_per_K": {"best conducting": {"300 K": [617, 422, 242, 95], "600 K": [731, 533, 337, 155], "900 K": [502, 572, 380, 187]}, "second": {"300 K": [629, 433, 250, 92], "600 K": [724, 526, 329, 140], "900 K": [422, 557, 366, 171]}, "third": {"300 K": [660, 465, 289, 126], "600 K": [762, 564, 367, 171], "900 K": [451, 586, 395, 195]}}, "conductivity_over_relaxation_time_1e18_per_ohm_m_s": {"300 K": [0.023, 0.23, 2.2, 18], "600 K": [0.017, 0.17, 1.7, 15], "900 K": [0.021, 0.13, 1.3, 12]}, "conductivity_over_relaxation_time_by_axis_1e18_per_ohm_m_s": {"best conducting": {"300 K": [0.034, 0.33, 3.1, 23], "600 K": [0.023, 0.23, 2.3, 19], "900 K": [0.028, 0.18, 1.8, 16]}, "second": {"300 K": [0.026, 0.26, 2.5, 20], "600 K": [0.018, 0.18, 1.8, 15], "900 K": [0.022, 0.14, 1.3, 12]}, "third": {"300 K": [0.0096, 0.096, 0.94, 10], "600 K": [0.0093, 0.093, 0.93, 9.0], "900 K": [0.013, 0.08, 0.79, 7.5]}}, "undoped_seebeck_coefficient_microvolt_per_K": {"600 K": 152, "900 K": 67}, "undoped_seebeck_coefficient_with_scattering_by_density_of_states_microvolt_per_K": {"600 K": 354, "900 K": 195}, "undoped_seebeck_coefficient_by_axis_microvolt_per_K": {"best conducting": {"600 K": 285, "900 K": 134}, "second": {"600 K": 100, "900 K": 3}, "third": {"600 K": -14, "900 K": 43}}, "undoped_conductivity_over_relaxation_time_1e18_per_ohm_m_s": {"600 K": 0.00023, "900 K": 0.016}, "undoped_conductivity_over_relaxation_time_by_axis_1e18_per_ohm_m_s": {"best conducting": {"600 K": 0.00029, "900 K": 0.021}, "second": {"600 K": 0.00026, "900 K": 0.018}, "third": {"600 K": 0.00015, "900 K": 0.01}}, "undoped_carriers_of_each_sign_per_cm3": {"600 K": 7800000000000000.0, "900 K": 6.8e+17}, "fermi_level_below_the_valence_band_top_eV": {"300 K": [-0.1, -0.04, 0.02, 0.11], "600 K": [-0.3, -0.18, -0.06, 0.08], "900 K": [-0.49, -0.34, -0.16, 0.04]}, "conductivity_mass_in_electron_masses": {"300 K": [1.2, 1.2, 1.3, 1.6], "600 K": [1.7, 1.7, 1.7, 1.9], "900 K": [2.1, 2.1, 2.2, 2.4]}, "seebeck_mass_in_electron_masses": {"300 K": [2.8, 2.9, 3.2, 3.6], "600 K": [3.2, 3.2, 3.2, 3.1], "900 K": [2.9, 2.9, 2.9, 2.8]}, "highest_power_factor_over_relaxation_time_1e10_W_per_m_K2_s": {"300 K": 20, "600 K": 35, "900 K": 39}, "doping_at_that_power_factor_per_cm3": {"300 K": 5e+20, "600 K": 7e+20, "900 K": 9e+20}, "seebeck_coefficient_at_that_power_factor_microvolt_per_K": {"300 K": 143, "600 K": 177, "900 K": 190}, "gap_of_these_bands_eV": 1.12}, "structure": {"cell": {"a": 6.414, "b": 6.338, "c": 6.454, "beta": 112.8}, "sites": [["Os", "4e", 0.2131, 0.0053, 0.2001], ["Sb", "4e", 0.3553, 0.635, 0.121], ["Se", "4e", 0.1502, 0.1331, 0.8175]], "relaxed_in": "r²SCAN", "starting_structure": "a calculated one from the Materials Project"}, "ground_state": {"method": "r²SCAN", "program": "dft", "energy_above_hull_meV_per_atom": 0, "magnetic_order": "none"}, "notes_on_the_results": {"notes": ["The undoped crystal's own electrons and holes change the coefficient by 10 μV/K or more up to 10¹⁸ per cm³ at 900 K, and the second set's often at heavier doping and lower temperature too. Those values hang on the gap, and on giving electrons and holes the same relaxation time. r²SCAN usually makes a gap too narrow. HSE06 gives these bands a gap of 1.63 eV.", "The bands have a gap of 1.12 eV, against a gap of 1.24 eV without spin–orbit coupling.", "Within 0.3 eV of their top, the valence bands have maxima at the zone-boundary point k = (0, 0.5, 0.5) (one valley), at the zone-boundary point k = (0.5, 0, 0) (one valley, 0.10 eV lower), at the zone-boundary point k = (0, 0.5, 0.5) (one valley, 0.16 eV lower) and at a point near k = (0.47, 0, −0.1) (2 valleys, 0.20 eV lower). Here k is in the reciprocal axes of the conventional cell. Valleys with a barrier of under 15 meV between them count as one.", "The undoped values hang on the gap, and the coefficient above all on the assumption that electrons and holes have the same relaxation time. At 600 K they hold only for a perfect crystal, since a real one's defects can outnumber so few carriers. At 600 K the coefficient can be tens of μV/K off, since the sums count no state over 18 kT from the Fermi level. At 300 K the gap is too wide for the sums to give them."]}, "run_times": {"this_property": ["r²SCAN+SOC single point with band energies, 4 runs (12 atoms, 40 k-points): from 18 s (bands at 55 k-points) to 91 s (bands at 148 k-points) on 16 vCPUs, summing to 4.0 min.", "BoltzTraP2, band interpolation and Boltzmann transport (12 atoms, 12 bands, 372 irreducible k-points): 5 s on 4 vCPUs (AMD EPYC).", "BoltzTraP2, band interpolation and search for valleys (12 atoms, 12 bands, 372 irreducible k-points): 5 s on 4 vCPUs (AMD EPYC).", "Together these used 64 vCPU-minutes."]}}